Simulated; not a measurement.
{"formula": "Bi2O2S", "space_group": "Pnnm", "property": "point defect", "of": {"defect": "O vacancy"}, "method": {"name": "HSE06 supercell at one k-point, with the atoms held where r²SCAN left them after a search in PBEsol, and corrected for its size", "program": "VASP 6.6.1, with our DFT code for the band gap and the permittivities, and pydefect 0.10.1 for the correction", "known_error": "Seven anion vacancies' levels were 0.5 eV from measured ones on average."}, "notes": ["The remaining notes are on the crystal's structure and ground state.", "Without spin–orbit coupling, the gap in r²SCAN of a compound of Pb, Bi or Po can be far wider than the real one, as it is in PbTe and Bi₂Te₃.", "With spin–orbit coupling a gap in r²SCAN is usually too narrow, so it needn't be nearer the real one than the gap without."], "caution": "Some of these results are doubtful; see the notes after them.", "values": {"host_band_gap_eV": 1.58, "stable_charges": [2, 0], "further_charges_may_be_stable": true, "transition_levels": [{"charges": "+2/0", "above_valence_band_eV": 1.5, "below_conduction_band_eV": 0.08}]}, "structure": {"cell": {"a": 3.92, "b": 11.965, "c": 3.849}, "sites": [["Bi", "4g", 0.1111, 0.3556, 0], ["O", "4g", 0.4232, 0.7486, 0], ["S", "2a", 0, 0, 0]], "relaxed_in": "r²SCAN", "starting_structure": "a calculated one from the Materials Project"}, "ground_state": {"method": "r²SCAN", "program": "our DFT code", "energy_above_hull_meV_per_atom": 0, "magnetic_order": "none"}, "notes_on_the_results": {"notes": ["Charges from +2 to 0 were calculated, in a supercell of 80 atoms whose images lie 11.0 Å apart. There, at one mean-value k-point, away from Γ, VASP relaxed six defect structures with PBEsol, and then, with r²SCAN, the best at each charge that the defect held. A relaxation stops, often at its first step in the second functional, once it is predicted to gain under 4 meV more in the first or 8 meV in the second, and that gain is counted. One that runs out of steps may have up to 50 meV left. The size correction (after Kumagai and Oba) uses a static permittivity of 124 to over 200 by axis.", "VASP then ran HSE06 on three of the defect's structures and on the perfect cell, with the atoms held. Those are the states that were stable in r²SCAN or might become so, and the hybrid hasn't tested any other charge. The valence-band top is the perfect cell's highest level, moved by r²SCAN's step from its k-point to the true top, and the gap of 1.6 eV is HSE06's by our DFT code. These values leave out spin–orbit coupling, which narrows the ground state's gap by 0.31 eV.", "As the Fermi level rises through the gap, the defect's charge goes from +2 to 0. (+2/0) lies 1.50 eV above the valence-band top and 0.08 eV below the conduction-band bottom. It takes more than one electron at once, but there the charge +1 lies 0.07 eV higher by a hydrogen-like estimate, so near that a negative U isn't shown. No negative state was found to be stable in the gap.", "Counting from the valence-band top, the study from r²SCAN's energies, in the same gap, has (+2/0) at 1.45 eV.", "At a charge of +2, its 4 nearest Bi (at first 2.21 to 2.44 Å away) move by 0.2 to 0.4 Å outwards. At a charge of 0, its 4 nearest Bi (at first 2.21 to 2.44 Å away) move by up to 0.2 Å outwards and 0.3 Å inwards.", "No run was made at a negative charge, since the search stops where PBEsol shows no level of the defect's own for more electrons, so such a state isn't ruled out."]}, "run_times": {"this_property": ["Our DFT code, r²SCAN single point, 2 runs (10 atoms): 6 s (50 k-points) and 9 s (196 k-points) on 4 vCPUs (Intel Xeon).", "Our DFT code, HSE06 single point with band energies (10 atoms, 96 k-points, bands at 1 k-point): 40 s on 16 vCPUs (AMD EPYC).", "Our DFT code, r²SCAN single point with band energies (10 atoms, 96 k-points, bands at 4 k-points): 9 s on 4 vCPUs (Intel Xeon).", "Our DFT code, r²SCAN DFPT Γ-point phonons, permittivity and Born charges with their ground state (10 atoms, 100 k-points, 400-point k-mesh for the field's response in a reduced basis): 4.5 min on 16 vCPUs (Intel Xeon).", "pydefect, finite-size charge corrections, 8 runs: 2 to 4 s each on 4 vCPUs (Intel Xeon), summing to 21 s.", "Its runs, timed or not, include those on the perfect crystal, and the semilocal search for the defect's structures."]}}